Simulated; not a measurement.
{"formula": "NaAsF6", "space_group": "Fm-3m", "property": "effective masses", "method": {"name": "r²SCAN without spin–orbit coupling or phonons, as the bare bands' conductivity masses, averaged over each edge's carriers at 300 K", "program": "The DFT code and BoltzTraP2 26.3.1", "known_error": "We have no test on bands as narrow as its holes', whose masses depend strongly on the functional, and whose real carriers often hop as small polarons, while in our tests the electrons' masses of 12 semiconductors were 8% off HSE06's."}, "notes": ["The distance to the next band is the least at one k-point, among the states within 0.1 eV of the edge.", "The remaining notes are on the crystal's structure and ground state.", "A real form can lie above another if it is made at high pressure or temperature. DFT can also misrank two forms, as r²SCAN puts rutile above anatase, and hcp Co above bcc.", "The gap of a halide in r²SCAN is typically 25 to 35% too narrow, by our tests."], "caution": "The crystal's structure or ground state is in some doubt; see the notes after the results.", "structure": {"cell": {"a": 8.009}, "sites": [["Na", "4a", 0, 0, 0], ["As", "4b", 0.5, 0.5, 0.5], ["F", "24e", 0.2833, 0, 0]], "relaxed_in": "r²SCAN", "starting_structure": "a calculated one from the Materials Project"}, "values": {"electron_mass_mₑ": 0.9, "electron_density_of_states_mass_mₑ": 0.88, "effective_density_of_conduction_states_at_300_K_per_cm3": 2.1e+19, "conduction_bottom_at": "Γ", "distance_to_the_next_conduction_band_eV": 3.8, "hole_mass_mₑ": 8.5, "hole_density_of_states_mass_mₑ": 26, "effective_density_of_valence_states_at_300_K_per_cm3": 3.4e+21, "valence_top_at": "Γ", "distance_to_the_next_valence_band_eV": 0.0}, "ground_state": {"method": "r²SCAN", "program": "dft", "energy_above_hull_meV_per_atom": 10, "magnetic_order": "none"}, "notes_on_the_results": {"notes": ["Three bands meet at the valence top.", "The remaining notes are on the crystal's structure and ground state.", "The crystal lies 10 meV per atom above another structure of this formula, one from the Materials Project in space group R-3."]}, "run_times": {"this_property": ["r²SCAN single point with band energies, 4 runs (8 atoms, 4×4×4 k-mesh): from 4 s (bands at 1 k-point) to 11 s (bands at 122 k-points) on 4 vCPUs (AMD EPYC), summing to 26 s.", "r²SCAN single point with band energies, 2 runs (8 atoms, 4×4×4 k-mesh, bands at 320 k-points): 5 to 8 s each on 16 vCPUs (AMD EPYC).", "BoltzTraP2, band interpolation and Boltzmann transport (8 atoms, 4 bands, 161 irreducible k-points): 5 s on 4 vCPUs (Intel Xeon).", "Together these used 5.5 vCPU-minutes."]}}